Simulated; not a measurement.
{"formula": "RbCaFe2Br8", "space_group": "P-1", "property": "relaxed structure and formation energy", "method": {"name": "r²SCAN+U+rVV10 (U = 2.5 eV on Fe)", "program": "dft", "known_error": "On oxides and halides with a U in our tests, it missed measured formation enthalpies by 0.03 eV per atom and volumes by 2% on average. Its competing phases and elements may have used any of our builds. Put on one zero, their energies agreed within 0.13 meV per atom in nine of ten, but about one magnetic run in fifty ended in another state."}, "notes": ["A learned potential took the relaxation's first steps, and DFT finished it. No distortion of lower symmetry was looked for, except any that an order of spins or orbitals brings, so the crystal may be unstable against one.", "The hull is built from a list of measured and predicted phases of these elements, in the same method. Most of those were relaxed by a learned potential and then loosely by DFT, which in a few left the potential's cell as it was.", "The energies of the metals with a U, and of O₂, F₂ and Cl₂, each have a shift that is fitted to measured formation enthalpies.", "A label such as Ca1 counts that element's sites, in the structure's order.", "The formation energy is relative to bcc Rb, fcc Ca, Fe's fitted energy and solid Br₂.", "Our list of phases has no other structure of this formula, so none was compared.", "Its gap is called direct or indirect in the zone of the magnetic cell, which is twice as large as the crystal's primitive cell and folds its bands.", "In our tests on five chlorides and bromides, the gap in r²SCAN with a U was up to 1.5 eV too narrow.", "r²SCAN+U+rVV10 can choose the wrong magnetic order, or give one to a crystal that really has none.", "With a U, an order of the d orbitals can distort a crystal far more than it really does."], "caution": "Some of these results are doubtful; see the notes after them.", "structure": {"cell": {"a": 6.742, "b": 11.831, "c": 11.839, "alpha": 119.27, "beta": 90.18, "gamma": 106.04}, "sites": [["Rb", "2i", 0.2319, 0.4901, 0.2889], ["Ca", "1a", 0, 0, 0], ["Ca", "1f", 0.5, 0, 0.5], ["Fe", "2i", 0.1282, 0.2548, 0.7953], ["Fe", "2i", 0.3795, 0.7481, 0.7116], ["Br", "2i", 0.2356, 0.1709, 0.2564], ["Br", "2i", 0.2431, 0.4914, 0.9129], ["Br", "2i", 0.2434, 0.8208, 0.238], ["Br", "2i", 0.2438, 0.8208, 0.5709], ["Br", "2i", 0.2468, 0.1817, 0.5898], ["Br", "2i", 0.2486, 0.8233, 0.922], ["Br", "2i", 0.253, 0.5015, 0.59], ["Br", "2i", 0.274, 0.1798, 0.9184]], "relaxed_in": "r²SCAN+U+rVV10 (U = 2.5 eV on Fe)", "before_relaxation": {"source": "a calculated one from the Alexandria database", "space_group": "P-3", "cell": {"a": 6.949, "c": 10.168}, "sites": [["Rb", "1a", 0, 0, 0], ["Ca", "1b", 0, 0, 0.5], ["Fe", "2d", "1/3", "2/3", 0.2503], ["Br", "2d", "1/3", "2/3", 0.0188], ["Br", "6g", 0.0044, 0.3335, 0.3225]]}}, "values": {"formation_energy_eV_per_atom": -1.298, "energy_above_hull_meV_per_atom": 55, "band_gap_eV": 0.86, "gap_is_direct": true, "least_direct_gap_eV": 0.86, "density_g_per_cm3": 3.73, "volume_Å3_per_atom": 32.54, "magnetic_order": "antiferromagnetic", "kind_of_order_is_decided_in_this_method": false, "net_moment_μB_per_formula_unit": 0.0, "dimensions_of_bonding": 3, "is_polar": false, "nearest_neighbours_Å": {"Fe–Br": 2.31, "Ca–Br": 2.81, "Rb–Br": 3.5}, "neighbours": {"Rb": "11 Br at 3.50 to 4.29 Å and 3 Fe (1 at 4.30, 1 at 4.33 and 1 at 4.34 Å) [1 more Br at 4.46 Å]", "Ca1 and Ca2": "6 Br at 2.81 to 2.95 Å [CaBr₆ octahedron, angles 86 to 94°]", "Fe1": "4 Br (1 at 2.31, 1 at 2.37 and 2 at 2.38 Å) [FeBr₄ tetrahedron]", "Fe2": "4 Br (1 at 2.41, 2 at 2.46 and 1 at 2.49 Å) [FeBr₄ tetrahedron, angles 106 to 114°]", "Br1, Br4 and Br6": "1 Fe at 2.46 to 2.49 Å, 1 Ca at 2.81 to 2.84 Å and 1 Rb at 3.61 to 3.84 Å", "Br2": "1 Fe at 2.31 Å and 2 Rb at 4.11 and 4.29 Å", "Br3, Br5 and Br8": "1 Fe at 2.37 to 2.38 Å, 1 Ca at 2.91 to 2.95 Å and 1 Rb at 4.06 to 4.22 Å", "Br7": "1 Fe at 2.41 Å and 3 Rb (1 at 3.50, 1 at 3.58 and 1 at 3.71 Å)"}, "lowest_mixture_of_other_formulas": [{"formula": "RbCaBr3", "space_group": "Cmcm", "share_of_atoms": 0.417, "formation_energy_eV_per_atom": -2.219, "structure_is_by_analogy": true}, {"formula": "FeBr3", "space_group": "R-3", "share_of_atoms": 0.333, "formation_energy_eV_per_atom": -0.658, "structure_is_from": "the Materials Project"}, {"formula": "FeBr2", "space_group": "P-3m1", "share_of_atoms": 0.25, "formation_energy_eV_per_atom": -0.838, "structure_is_from": "the Materials Project"}], "energy_above_that_mixture_meV_per_atom": 55}, "notes_on_the_results": {"notes": ["The crystal's relaxation began in space group P-3 with 12 atoms in the primitive cell, and didn't keep that symmetry.", "Through its 6 Br, each Ca shares corners with 6 Fe. Through its 4 Br, each Fe shares corners with 3 Ca. That count leaves out Rb.", "The magnetic order is undecided, since the lowest states are too close to rank with confidence.", "Against the structure on which the magnetic orders were first compared, the lowest one's relaxation strains the crystal by up to 1.4% and shifts atoms by up to 0.53 Å.", "Occupations of the d shells' natural orbitals, out of 1 for each spin, with U = 2.5 eV on Fe: Fe2, majority 1.00 × 5 and minority 0.99, 0.11, 0.09, 0.07, 0.05; Fe1, majority 1.00 × 5 and minority 0.28, 0.26 × 2, 0.12 × 2.", "The electrons with a U may settle in several states, and this is the lowest that a search found in this cell. The orbitals with a U have less symmetry than the starting structure, and the atoms were free to follow."]}, "run_times": {"relaxation_and_ground_state": ["The learned potential PET-OMat, first guess at the structure, which DFT may not use (12 atoms): 13 s on 4 vCPUs (AMD EPYC).", "r²SCAN+U+rVV10 single point, 3 runs (12 atoms, 24 k-points, spin-polarised): 96 s to 31 min each on 4 vCPUs (Intel Xeon), summing to 56 min.", "r²SCAN+U+rVV10 single point, 2 runs (spin-polarised, light settings): 74 s (12 atoms, 60 k-points) and 3.3 min (48 atoms, 18 k-points) on 16 vCPUs (Intel Xeon).", "r²SCAN+U+rVV10 search for the lowest filling of the orbitals, 2 runs (12 atoms, spin-polarised, light settings): 9.1 min (12 k-points) and 16 min (9 k-points) on 4 vCPUs (Intel Xeon).", "r²SCAN+U+rVV10 search for the lowest filling of the orbitals (48 atoms, 4 k-points, spin-polarised, light settings): 1.7 min on 16 vCPUs (Intel Xeon).", "r²SCAN+U+rVV10 single point (12 atoms, 24 k-points, spin-polarised): 33 s on 4 vCPUs (Intel Xeon).", "r²SCAN+U+rVV10 single point, 31 runs: from 8 s (12 atoms, 60 k-points, light settings) to 4.0 min (48 atoms, 48 k-points, spin-polarised) on 16 vCPUs, summing to 20 min.", "r²SCAN+U+rVV10 relaxation, 6 runs (12 atoms, spin-polarised): from 22 s (120 k-points, 2 steps) to 3.5 min (60 k-points, 16 steps) on 16 vCPUs, summing to 9.2 min.", "r²SCAN+U+rVV10 relaxation (48 atoms, 48 k-points, spin-polarised, 14 steps): 4.8 min on 32 vCPUs (AMD EPYC).", "r²SCAN+U+rVV10 single point with band energies, 2 runs (48 atoms, 48 k-points, spin-polarised): 2.3 min (bands at 30 k-points) and 5.2 min (bands at 65 k-points) on 16 vCPUs (Intel Xeon).", "Together these used 20 vCPU-hours."]}}